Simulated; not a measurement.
{"formula": "Ba2SrZn2P4", "space_group": "C2/m", "property": "spin–orbit splittings at the band edges", "method": {"name": "r²SCAN with spin–orbit coupling", "program": "dft", "known_error": "In our tests on 11 semiconductors with no atom heavier than tellurium, r²SCAN's split-off energies were typically 5% under the measured ones (in Carrier and Wei, arXiv:cond-mat/0403409), while its gaps are usually too narrow, and its spin splittings have had only one test against measurement (Sakano et al., arXiv:1205.3005)."}, "notes": ["The bands, and so the gap, were made self-consistent with spin–orbit coupling, with no atom moved.", "The crystal has an inversion, which with time reversal keeps every level twofold, so no band's spins are split.", "Coordinates of k are in the reciprocal axes of the conventional cell."], "caution": "The crystal's structure or ground state is in some doubt; see the notes after the results.", "values": {"r²SCAN_gap_without_the_coupling_eV": 0.08, "r²SCAN_gap_with_the_coupling_eV": 0.08, "valence_top_at": "zone-boundary point k = (1, 0, −0.5)", "conduction_bottom_at": "near k = (0.01, 0, −0.49)", "valence_spin_splitting_meV": 0, "valence_spin_splitting_coefficient_α_eV_Å": 0, "conduction_spin_splitting_meV": 0, "conduction_spin_splitting_coefficient_α_eV_Å": 0}, "structure": {"cell": {"a": 16.114, "b": 4.354, "c": 6.77, "beta": 112.12}, "sites": [["Ba", "4i", 0.1451, 0, 0.5799], ["Sr", "2a", 0, 0, 0], ["Zn", "4i", 0.3314, 0, 0.0373], ["P", "4i", 0.2023, 0, 0.1554], ["P", "4i", 0.4882, 0, 0.3244]], "relaxed_in": "r²SCAN+rVV10", "starting_structure": "a calculated one, made by putting other elements into a structure from the Materials Project or the Crystallography Open Database and relaxing it with the learned potential PET-OMat"}, "ground_state": {"method": "r²SCAN+rVV10", "program": "dft", "energy_above_hull_meV_per_atom": 2, "magnetic_order": "none"}, "notes_on_the_results": {"notes": ["Without the coupling, neither edge is a threefold level that lies clear of the other bands, so no split-off energy is given.", "The remaining notes are on the crystal's structure and ground state.", "In r²SCAN+rVV10, a gap as narrow as this crystal's is often half the real one, or less."]}, "run_times": {"this_property": ["r²SCAN single point, 2 runs (9 atoms): 10 s (48 k-points) and 15 s (200 k-points) on 4 vCPUs (AMD EPYC).", "r²SCAN single point with band energies (9 atoms, 135 k-points, bands at 148 k-points): 14 s on 16 vCPUs (AMD EPYC).", "r²SCAN single point with band energies, 3 runs (9 atoms, 135 k-points): from 13 s (bands at 10 k-points) to 14 s (bands at 20 k-points) on 4 vCPUs (AMD EPYC), summing to 41 s.", "r²SCAN+SOC single point with band energies (9 atoms, 64 k-points, with a search for the band edges over many further k-points): 13 s on 16 vCPUs (AMD EPYC).", "Together these used 12 vCPU-minutes."]}}